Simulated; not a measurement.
{"formula": "La2YSb3", "space_group": "Immm", "property": "orbital make-up of the electronic states", "method": {"name": "r²SCAN+rVV10, with Löwdin's projections of the states", "program": "our DFT code", "known_error": "In our tests on 61 crystals, our DFT code and VASP agreed within 0.05 eV on a centre and 1 point on a share nine times in ten, but another choice of orbitals often changes a share by 10 to 60% of itself, and typically moves a centre by 0.1 eV, or by 0.3 for an early metal's d and 0.7 for a metal's p."}, "notes": ["Our DFT code projects the states on free atoms' orbitals, made orthogonal by Löwdin's method, and our own script averages over energy, so counts and shares are approximate.", "A shell's centre is the mean energy of the middle 80% of its filled states, over all its element's atoms, and its marks are the means around their 10% and 90% points. Its count includes its share of the bonds, so a formally empty shell has one too.", "Energies are from the Fermi level, and states are counted down to −12 eV, or −17 for La 5d, Y 4d, Sb 5s and Sb 5p. A shell may have gaps between its marks, so its centre is a mean and needn't be a level. Weight in a distant band can pull a mark far out, and the centre too.", "Densities of states are of both spins, and are converged to about 5%, except beside narrow peaks and in dips. Those at the Fermi level are averaged over about 0.1 eV, so beside a steep edge they take in its tail.", "The rest of the states lies in shells that aren't named, such as most elements' outer s, or in no orbital, as between the atoms. Most metals' empty p shells aren't projected on, so their neighbours' counts and shares take in part of that weight.", "The d shells of La and Y are wide enough to take in part of the neighbours' states, so their weight in the filled states and at the Fermi level can be too high.", "The f shell of La is empty in the free atom, so its count is mixed in from other states, and its weight in the filled states and at the Fermi level depends much on the projection.", "These states are calculated without spin–orbit coupling, which would split Sb 5p."], "caution": "The crystal's structure or ground state is in some doubt; see the notes after the results.", "structure": {"cell": {"a": 4.535, "b": 6.434, "c": 13.597}, "sites": [["La", "4i", 0, 0, 0.3319], ["Y", "2a", 0, 0, 0], ["Sb", "2d", 0.5, 0, 0.5], ["Sb", "4j", 0.5, 0, 0.1595]], "relaxed_in": "r²SCAN+rVV10", "starting_structure": "a calculated one from the Alexandria database"}, "values": {"filled_shells": {"La 5d": {"electrons_per_atom": 2.0, "centre_eV": null, "lower_mark_eV": null, "upper_mark_eV": -1.0}, "La 4f": {"electrons_per_atom": 0.2, "centre_eV": -1.26, "lower_mark_eV": -3.9, "upper_mark_eV": -0.5}, "Y 4d": {"electrons_per_atom": 1.9, "centre_eV": null, "lower_mark_eV": null, "upper_mark_eV": -1.0}, "Sb 5s": {"electrons_per_atom": 1.5, "centre_eV": -8.64, "lower_mark_eV": -9.0, "upper_mark_eV": -8.2}, "Sb 5p": {"electrons_per_atom": 3.8, "centre_eV": -1.82, "lower_mark_eV": -3.0, "upper_mark_eV": -0.9}}, "states_at_the_fermi_level_per_eV_per_atom": 0.094, "mean_states_per_eV_per_atom_in_ranges_from_the_fermi_level": {"−1.5 to 0 eV": 0.69, "−0.3 to 0 eV": 0.09, "0 to 0.3 eV": 0.093, "0 to 1.5 eV": 0.31}, "shares_at_the_fermi_level_percent": {"Sb 5p": 41, "La 5d": 34, "Y 4d": 14, "La 4f": 8, "the rest": 2}, "states_at_the_fermi_level_per_eV_per_atom_of_its_element": {"La 5d": 0.095, "La 4f": 0.024, "Y 4d": 0.079, "Sb 5s": 0.0, "Sb 5p": 0.078}}, "ground_state": {"method": "r²SCAN+rVV10", "program": "our DFT code", "energy_above_hull_meV_per_atom": 16, "magnetic_order": "none"}, "notes_on_the_results": {"notes": ["Part of La 5d lies far down, among the s bands, which pull its lower mark down to −7.4 eV, and can pull its centre too, which comes out at −2.24 eV, so neither is given as a value.", "Part of Y 4d lies far down, among the s bands, which pull its lower mark down to −6.9 eV, and can pull its centre too, which comes out at −2.07 eV, so neither is given as a value.", "Within 1.5 eV of the Fermi level the density of states, per eV and atom and averaged over about 0.1 eV, is highest (1.80) at the lower end of that range. Within 1.5 eV of the Fermi level it is lowest (0.082) at −0.05 eV.", "The remaining notes are on the crystal's structure and ground state.", "Another structure of this formula, one from OQMD in space group P-3m1, lies 9 meV per atom below the crystal."]}, "run_times": {"this_property": ["Our DFT code, r²SCAN+rVV10 single point with density of states (6 atoms, 8×8×8 k-mesh, 15×15×15 k-mesh for the density of states): 45 s on 16 vCPUs (Intel Xeon)."]}}